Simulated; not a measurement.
{"formula": "Sn4As3", "space_group": "R-3m", "property": "relaxed structure and ground state", "method": {"name": "RPBE", "program": "dft", "in_general": "The crystal is relaxed with density functional theory in a plane-wave PAW code, using RPBE, a GGA functional, with spin. DFT starts from a learned potential's guess (PET-MAD or PET-OMat) where that lies near the starting structure, and from the starting structure too where the guess goes far. A few collinear magnetic orders are tried wherever a moment survives, and the relaxation keeps the starting symmetry unless such an order lowers it. All this is at 0 K, for perfectly ordered crystals, without zero-point energy, spin–orbit coupling, a Hubbard U or long-range dispersion forces."}, "structure": {"cell": {"a": 4.188, "c": 37.346}, "sites": [["Sn", "6c", 0, 0, 0.1344], ["Sn", "6c", 0, 0, 0.2897], ["As", "3a", 0, 0, 0], ["As", "6c", 0, 0, 0.4298]], "relaxed_in": "RPBE", "starting_structure": "a calculated one from the Materials Project", "before_relaxation": {"space_group": "R-3m", "cell": {"a": 4.113, "c": 36.492}, "sites": [["Sn", "6c", 0, 0, 0.1352], ["Sn", "6c", 0, 0, 0.2891], ["As", "3a", 0, 0, 0], ["As", "6c", 0, 0, 0.43]]}}, "values": {"volume_Å3_per_atom": 27.02, "density_g_per_cm3": 6.14, "formation_energy_eV_per_atom": -0.021, "band_gap_eV": 0.0, "magnetic_order": "none"}, "measured": ["Measured at an unlisted temperature: a = 4.083 Å and c = 36.002 Å (Philosophical Magazine, Serie 7 20, 913, 1935; COD 1010003). Cells that old were often given in kX units, and so may be 0.2% too short. The relaxed volume is 9.1% larger. Only the cell is compared, since that entry's coordinates are uncertain."], "notes_on_the_results": {"notes": ["Relaxed Sn₄As₃: space group R-3m, 7 atoms in the primitive cell, 27.02 Å³ per atom, 6.14 g/cm³", "Neighbours: Sn1 has 3 As at 2.80 Å and 3 Sn at 3.41 Å. Sn2 has 6 As (3 at 2.92 and 3 at 3.12 Å) [SnAs₆ octahedron, angles 84 to 92°]. As1 has 6 Sn at 2.92 Å. As2 has 6 Sn (3 at 2.80 and 3 at 3.12 Å).", "The strongest bonds, judged by their lengths, form layers, and the shortest contact between those is Sn–Sn at 3.41 Å.", "Formation energy: −0.021 eV per atom, from grey Sn (space group Fd-3m) and grey As (space group R-3m).", "Magnetism: no moments survive from a start with parallel spins.", "Band gap (RPBE): none, so it is a metal. The density of states at the Fermi level, averaged over about 0.1 eV, is 0.31 per eV per atom."]}, "run_times": {"this_calculation": ["The learned potential PET-MAD, first guess at the structure, which DFT may not use (7 atoms): 8 s on 4 vCPUs (AMD EPYC).", "RPBE single point, 3 runs (7 atoms): from 15 s (196 k-points, light settings) to 27 s (196 k-points, spin-polarised, light settings) on 4 vCPUs (Intel Xeon), summing to 64 s.", "RPBE relaxation (7 atoms, 256 k-points, 7 steps): 58 s on 4 vCPUs (Intel Xeon).", "RPBE relaxation (7 atoms, 578 k-points, 5 steps): 10 s on 16 vCPUs (AMD EPYC).", "RPBE single point with band energies (7 atoms, 338 k-points, bands at 144 k-points): 66 s on 4 vCPUs (Intel Xeon).", "Together these used 16 vCPU-minutes."]}}